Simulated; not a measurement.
{"material": "amorphous SiO₂/largely crystalline HfO₂ with an oxide layer of 50% Li and 50% Mg", "family": "dipole layers between amorphous silica and largely crystalline hafnia", "design": {"dopant": "Li", "codopant": "Mg", "share": 50}, "added_cations_1e14_per_cm2": {"Li": 3.63, "Mg": 3.63}, "method": "Learned potentials made this structure. NEP89 quenched the two films, and PET-MAD relaxed them, and then, with every mass set to 25 u, melted the middle of the stack at 5000 K, held it at 3200 K for 4.5 ps, cooled it to 1400 K in 9 ps and then to 100 K, and relaxed it. r²SCAN at 500 eV (PAW, Γ point, dipole correction) then relaxed it for up to 12 steps, towards 0.12 eV/Å. Atoms tagged 0 stayed where the potentials put them, and those tagged 2 moved as one body. The undoped stacks' and crystalline oxides' values were calculated beforehand in the DFT code, with the same PAW files. A threshold shift is the vacuum step of a blank, which is the same stack with a layer of HfO₂, less this stack's.", "check_against_measurements": "This method missed its check: for six elements, differences between mean shifts were 0.32 V off, where 0.25 was allowed and predicting no change gives 0.44. That supports a large change's direction, and not its size. The other quantities are unchecked. No measured shift was compared for Li.", "limits": "There is no silicon channel, gate metal or fixed charge, and the layer was put at the interface by hand. The potentials have no explicit long-range electrostatics. PET-MAD's energies favour large dipoles more than r²SCAN's do, so it probably exaggerates differences between layers. The slab's free faces can set its gap. The melt's height is fixed by an assumed volume for each oxide, which the added thickness mostly repeats.", "note": "This is one small glass. Its step scatters from glass to glass by 0.6 to 1.2 V, depending on the layer, so only the mean of many is a prediction. A state's shares are as the DFT code divides it among the atoms, and another division would give other shares.", "zero_of_the_shifts": "The blank only adds HfO₂ to HfO₂, which should shift nothing, yet its vacuum step lies 0.26 ± 0.05 V from that of the stack with no layer, for an unknown cause. So the zero of these shifts is unsure by about that much, and those from the blank were mostly more negative than the measured ones.", "threshold_shift_of_all_cells_V": {"mean": -0.678, "standard_error": 0.085, "cells": 128, "mean_from_the_stack_with_no_layer": -0.414}, "r2SCAN": {"vacuum_step_hafnia_less_silica_eV": -2.499, "slab_gap_eV": 2.862, "highest_filled_state_shares": {"Si": 0.04, "O": 0.95, "Hf": 0.0, "Li": 0.0, "Mg": 0.01}, "lowest_empty_state_shares": {"Si": 0.0, "O": 0.42, "Hf": 0.58, "Li": 0.0, "Mg": 0.0}, "threshold_shift_V": 0.972, "largest_force_left_eV_per_angstrom": 0.138, "dopants": {"Li": {"effective_coordination_number": 3.1, "oxygen_bond_angstrom": 1.98, "share_of_its_oxygens_on_Si": 0.82, "share_of_its_oxygens_on_Hf": 0.45}, "Mg": {"effective_coordination_number": 3.67, "oxygen_bond_angstrom": 1.938, "share_of_its_oxygens_on_Si": 0.73, "share_of_its_oxygens_on_Hf": 0.4}}, "Si_O_Si_bridges": 41, "oxygens_on_one_Si": 14, "O_O_bonds": 0}, "structure_from_the_learned_potentials": {"cell_angstrom": [10.5, 10.5, 28.0], "elements": "Si Si O O Si O Si O Si Si O O O O O O Si O O Si O O Si O O O O O Si O O O O Si O O Si Si O O Si O Si Si O O Si Si O O O O O O Si O O O O O O O Si O O Si O Si Si O O Si O O O Hf Hf O Hf Hf O Hf Hf O O O O O O Hf O O O O O O O O O Hf Hf O O O Hf Hf O O O Hf O O O O Hf O Hf O O Hf Hf O Hf Hf Hf Hf O O O O O Hf O Hf O O O O O Hf O O O Hf Li Mg Li Mg O Li Mg Li Mg O O O O O", "tags": "10101111000111100010000110110000000110011110001110101001110001100001000111221222111212212211122122212112111212222121112212112121112222112121112211111111111111", "positions_angstrom": [[1.618, 2.878, 13.513], [3.743, 7.962, 6.423], [5.581, 6.645, 15.404], [6.683, 7.696, 8.318], [6.313, 3.33, 13.852], [1.288, 7.913, 9.736], [5.45, 8.201, 11.35], [2.704, 5.628, 9.512], [7.82, 4.75, 7.476], [2.595, 2.684, 7.753], [5.491, 1.182, 6.59], [2.113, 9.679, 12.554], [5.748, 2.683, 12.442], [3.941, 7.839, 11.191], [5.848, 9.67, 10.687], [7.615, 5.301, 8.995], [2.109, 6.927, 8.733], [10.08, 1.79, 8.589], [6.349, 6.931, 10.734], [6.416, 6.373, 9.203], [4.412, 10.348, 8.552], [3.906, 3.559, 8.072], [4.159, 0.345, 7.015], [10.106, 9.69, 12.976], [5.957, 8.073, 12.966], [9.396, 4.462, 7.313], [3.724, 8.196, 14.262], [4.315, 1.323, 10.8], [6.806, 7.455, 6.707], [1.114, 6.364, 7.601], [6.284, 1.548, 9.086], [2.072, 2.208, 9.189], [2.573, 7.153, 5.571], [4.028, 4.717, 9.193], [5.128, 5.672, 8.54], [0.2, 3.202, 10.791], [10.077, 7.566, 9.718], [6.64, 1.864, 7.521], [7.368, 5.939, 6.451], [2.959, 2.866, 12.534], [0.766, 0.143, 12.302], [0.605, 4.101, 13.354], [9.82, 8.072, 12.484], [9.496, 8.738, 6.779], [3.752, 9.564, 6.123], [1.523, 3.654, 7.079], [2.913, 9.629, 14.056], [0.587, 2.008, 9.866], [4.4, 4.011, 10.61], [0.493, 5.216, 5.383], [7.172, 2.41, 14.918], [6.892, 3.44, 7.244], [0.63, 7.114, 12.448], [9.544, 8.254, 8.34], [1.056, 6.641, 6.009], [10.056, 6.03, 10.039], [9.428, 8.437, 10.916], [0.658, 0.586, 10.767], [3.296, 7.754, 7.988], [2.926, 1.389, 6.862], [8.011, 1.134, 7.123], [8.612, 7.528, 13.343], [4.333, 2.72, 11.629], [10.473, 7.84, 5.826], [5.292, 7.533, 6.091], [9.605, 1.288, 7.095], [10.063, 10.273, 6.713], [5.258, 0.451, 9.812], [0.107, 3.94, 6.375], [7.954, 8.522, 6.236], [10.096, 2.412, 5.987], [5.329, 8.02, 14.516], [3.161, 2.678, 18.56], [8.432, 6.018, 18.669], [1.856, 4.296, 20.8], [8.576, 0.795, 22.182], [7.072, 2.551, 16.947], [4.574, 7.801, 20.606], [3.329, 0.797, 22.191], [5.99, 2.547, 21.081], [2.978, 7.756, 17.002], [1.761, 9.549, 17.21], [1.689, 2.578, 17.118], [9.827, 4.299, 20.595], [0.463, 2.537, 18.898], [9.826, 0.798, 20.599], [4.625, 2.551, 22.558], [5.696, 9.425, 18.693], [4.575, 0.801, 20.603], [0.743, 6.047, 21.081], [8.446, 2.562, 18.528], [7.889, 7.826, 16.962], [6.197, 9.148, 15.3], [9.824, 7.798, 20.596], [1.855, 7.799, 20.801], [5.65, 0.973, 16.91], [9.873, 2.55, 22.555], [7.433, 9.548, 22.605], [7.432, 6.043, 22.61], [6.997, 9.718, 17.107], [5.99, 9.547, 21.083], [0.425, 7.767, 17.057], [2.13, 2.671, 15.084], [2.182, 2.548, 22.617], [9.479, 7.836, 18.476], [9.595, 0.81, 18.444], [5.698, 6.263, 18.686], [2.184, 9.548, 22.616], [0.463, 9.592, 18.894], [3.328, 7.798, 22.193], [7.105, 0.797, 20.79], [4.575, 4.305, 20.606], [1.855, 0.798, 20.803], [3.007, 0.86, 16.887], [0.742, 2.547, 21.085], [5.687, 2.583, 18.936], [7.075, 5.968, 17.128], [8.437, 9.592, 18.682], [9.874, 9.544, 22.556], [8.579, 7.794, 22.182], [9.59, 4.283, 18.441], [7.432, 2.545, 22.604], [4.334, 0.904, 18.458], [4.199, 7.836, 18.603], [0.741, 9.547, 21.084], [1.719, 6.115, 17.459], [7.105, 4.297, 20.791], [1.718, 9.634, 15.16], [5.743, 4.301, 16.996], [3.964, 0.287, 14.047], [7.102, 7.795, 20.798], [3.328, 4.297, 22.192], [9.874, 6.045, 22.552], [8.578, 4.295, 22.18], [3.136, 6.065, 18.949], [0.458, 0.86, 16.9], [4.625, 6.048, 22.567], [8.242, 0.748, 16.8], [2.182, 6.048, 22.612], [4.358, 4.331, 18.51], [8.279, 4.386, 16.736], [0.427, 6.042, 18.999], [4.627, 9.55, 22.562], [5.988, 6.045, 21.089], [7.307, 6.293, 12.738], [4.498, 5.02, 15.517], [7.579, 8.992, 13.734], [0.267, 4.966, 11.505], [0.827, 1.408, 13.319], [9.068, 4.282, 14.172], [4.019, 1.73, 15.2], [0.26, 0.37, 14.952], [2.147, 7.929, 11.585], [3.105, 4.68, 16.824], [7.215, 4.632, 13.599], [3.178, 9.623, 18.741], [0.559, 4.37, 17.024], [4.859, 3.439, 14.623]]}, "structure_after_r2SCAN": {"cell_angstrom": [10.5, 10.5, 28.0], "elements": "Si Si O O Si O Si O Si Si O O O O O O Si O O Si O O Si O O O O O Si O O O O Si O O Si Si O O Si O Si Si O O Si Si O O O O O O Si O O O O O O O Si O O Si O Si Si O O Si O O O Hf Hf O Hf Hf O Hf Hf O O O O O O Hf O O O O O O O O O Hf Hf O O O Hf Hf O O O Hf O O O O Hf O Hf O O Hf Hf O Hf Hf Hf Hf O O O O O Hf O Hf O O O O O Hf O O O Hf Li Mg Li Mg O Li Mg Li Mg O O O O O", "tags": "10101111000111100010000110110000000110011110001110101001110001100001000111221222111212212211122122212112111212222121112212112121112222112121112211111111111111", "positions_angstrom": [[1.727, 3.283, 13.356], [3.743, 7.962, 6.423], [5.658, 7.303, 15.357], [6.683, 7.696, 8.318], [6.32, 3.815, 13.669], [1.288, 7.907, 9.744], [5.456, 8.316, 11.26], [2.694, 5.617, 9.508], [7.82, 4.75, 7.476], [2.595, 2.684, 7.753], [5.491, 1.182, 6.59], [2.172, 10.126, 12.475], [5.836, 2.866, 12.43], [3.936, 7.995, 11.144], [5.928, 9.739, 10.599], [7.615, 5.301, 8.995], [2.109, 6.927, 8.733], [10.08, 1.79, 8.589], [6.333, 7.003, 10.719], [6.416, 6.373, 9.203], [4.412, 10.348, 8.552], [3.906, 3.559, 8.072], [4.159, 0.345, 7.015], [10.104, 10.151, 13.05], [5.997, 8.395, 12.85], [9.396, 4.462, 7.313], [3.79, 8.73, 14.154], [4.384, 1.372, 10.83], [6.806, 7.455, 6.707], [1.114, 6.364, 7.601], [6.284, 1.548, 9.086], [2.072, 2.208, 9.189], [2.573, 7.153, 5.571], [4.028, 4.717, 9.193], [5.128, 5.672, 8.54], [0.151, 3.349, 10.648], [10.061, 7.775, 9.798], [6.64, 1.864, 7.521], [7.368, 5.939, 6.451], [3.062, 3.059, 12.436], [0.779, 0.523, 12.312], [0.831, 4.553, 13.115], [9.904, 8.514, 12.549], [9.496, 8.738, 6.779], [3.752, 9.564, 6.123], [1.523, 3.654, 7.079], [2.983, 10.156, 13.941], [0.571, 2.107, 9.817], [4.522, 4.062, 10.569], [0.493, 5.216, 5.383], [7.389, 3.157, 14.746], [6.892, 3.44, 7.244], [0.759, 7.688, 12.658], [9.544, 8.254, 8.34], [1.056, 6.641, 6.009], [9.788, 6.312, 10.293], [9.608, 8.836, 10.936], [0.608, 0.759, 10.758], [3.296, 7.754, 7.988], [2.926, 1.389, 6.862], [8.011, 1.134, 7.123], [8.618, 7.988, 13.3], [4.432, 2.802, 11.593], [10.473, 7.84, 5.826], [5.292, 7.533, 6.091], [9.605, 1.288, 7.095], [10.063, 10.273, 6.713], [5.259, 0.49, 9.787], [0.107, 3.94, 6.375], [7.954, 8.522, 6.236], [10.096, 2.412, 5.987], [5.401, 8.6, 14.374], [3.214, 3.444, 18.293], [8.481, 6.766, 18.463], [1.882, 5.084, 20.556], [8.601, 1.583, 21.938], [7.103, 3.298, 16.749], [4.6, 8.589, 20.362], [3.355, 1.585, 21.947], [6.016, 3.335, 20.837], [3.016, 8.537, 16.794], [1.803, 10.287, 17.05], [1.72, 3.291, 16.893], [9.852, 5.088, 20.352], [0.491, 3.301, 18.671], [9.851, 1.586, 20.356], [4.651, 3.339, 22.314], [5.726, 10.204, 18.427], [4.6, 1.589, 20.36], [0.768, 6.835, 20.838], [8.483, 3.348, 18.286], [7.945, 8.575, 16.756], [6.268, 9.797, 15.047], [9.85, 8.587, 20.352], [1.881, 8.587, 20.557], [5.668, 1.723, 16.639], [9.899, 3.338, 22.312], [7.459, 10.336, 22.361], [7.458, 6.831, 22.366], [7.039, 10.455, 16.85], [6.016, 10.335, 20.84], [0.452, 8.533, 16.844], [2.226, 3.234, 14.928], [2.208, 3.336, 22.373], [9.508, 8.592, 18.24], [9.614, 1.568, 18.213], [5.739, 7.009, 18.501], [2.209, 10.336, 22.372], [0.475, 10.366, 18.686], [3.353, 8.586, 21.949], [7.13, 1.585, 20.546], [4.601, 5.093, 20.362], [1.88, 1.586, 20.559], [3.033, 1.534, 16.739], [0.768, 3.335, 20.841], [5.728, 3.319, 18.702], [7.114, 6.722, 16.931], [8.455, 10.352, 18.454], [9.9, 10.332, 22.312], [8.604, 8.582, 21.938], [9.655, 5.058, 18.189], [7.457, 3.333, 22.361], [4.385, 1.641, 18.239], [4.238, 8.591, 18.366], [0.767, 10.335, 20.84], [1.772, 6.874, 17.18], [7.131, 5.086, 20.547], [1.784, 10.284, 15.026], [5.817, 5.032, 16.799], [4.054, 0.794, 13.929], [7.127, 8.583, 20.554], [3.353, 5.085, 21.948], [9.899, 6.833, 22.309], [8.604, 5.083, 21.937], [3.16, 6.827, 18.7], [0.476, 1.592, 16.68], [4.65, 6.836, 22.324], [8.268, 1.492, 16.593], [2.207, 6.836, 22.368], [4.385, 5.109, 18.253], [8.345, 5.172, 16.467], [0.48, 6.801, 18.741], [4.652, 10.338, 22.318], [6.013, 6.833, 20.845], [7.434, 6.758, 12.472], [4.615, 5.628, 15.227], [7.602, 9.528, 13.395], [0.162, 5.048, 11.372], [0.858, 1.855, 13.239], [8.589, 4.829, 14.419], [4.087, 2.24, 15.08], [0.188, 0.896, 14.808], [2.165, 8.31, 11.551], [3.197, 5.48, 16.552], [7.01, 5.21, 13.336], [3.214, 10.351, 18.594], [0.633, 5.102, 16.784], [4.926, 3.92, 14.524]]}, "run_times": ["melt and quench of 2 cells with the learned potential PET-MAD, 64 runs (158 atoms): 2,810 to 4,881 s each on 4 vCPUs (AMD EPYC, Intel Xeon).", "r²SCAN relaxation, 128 runs (158 atoms): 86 to 916 s each on 16 vCPUs (AMD EPYC, Intel Xeon).", "HSE06 single point, 4 runs (158 atoms): 367 to 1,049 s each on 16 vCPUs (AMD EPYC, Intel Xeon)."]}